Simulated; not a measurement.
{"formula": "Na2Ag2UTe4", "space_group": "C2/m", "property": "orbital make-up of the electronic states", "method": {"name": "r²SCAN+rVV10, with Löwdin's projections of the states", "program": "our DFT code", "known_error": "In our tests on 61 crystals, our DFT code and VASP agreed within 0.05 eV on a centre and 1 point on a share nine times in ten, but another choice of orbitals often changes a share by 10 to 60% of itself, and typically moves a centre by 0.1 eV, or by 0.3 for an early metal's d and 0.7 for a metal's p."}, "notes": ["Our DFT code projects the states on free atoms' orbitals, made orthogonal by Löwdin's method, and our own script averages over energy, so counts and shares are approximate.", "A shell's centre is the mean energy of the middle 80% of its filled states, over all its element's atoms, and its marks are the means around their 10% and 90% points. Its count includes its share of the bonds, so a formally empty shell has one too.", "Energies are from the Fermi level, and states are counted down to −12 eV, or −17 for U 6d, Te 5s and Te 5p. A shell may have gaps between its marks, so its centre is a mean and needn't be a level. Weight in a distant band can pull a mark far out, and the centre too.", "In reality the 5f states of U are much changed by spin–orbit coupling and by correlation, which are left out, so their figures are only a rough guide.", "Densities of states are of both spins, and are converged to about 5%, except beside narrow peaks and in dips. Those at the Fermi level are averaged over about 0.1 eV, so beside a steep edge they take in its tail.", "The rest of the states lies in shells that aren't named, such as most elements' outer s, or in no orbital, as between the atoms. Most metals' empty p shells aren't projected on, so their neighbours' counts and shares take in part of that weight.", "The d shell of U is wide enough to take in part of the neighbours' states, so its weight in the filled states and at the Fermi level can be too high.", "These states are calculated without spin–orbit coupling, which would split Te 5p.", "The remaining notes are on the crystal's structure and ground state.", "A partly filled 5f shell has several states in r²SCAN, and a calculation can end in one that is up to 0.1 eV per atom above the lowest, with another gap and another ranking of the magnetic orders. In our tests, r²SCAN's volumes for metals with moments on uranium ran from 4% too small to 7% too large.", "DFT can miss strong correlation in the 5f bands of uranium, so the real states at the Fermi level may be quite different.", "r²SCAN+rVV10 can give a metal moments that are too large, or that the real one lacks, and can choose the wrong order."], "caution": "The crystal's structure or ground state is in some doubt; see the notes after the results.", "structure": {"cell": {"a": 15.808, "b": 4.402, "c": 8.14, "beta": 115.1}, "sites": [["Na", "4i", 0.1309, 0, 0.5724], ["Ag", "4i", 0.3123, 0, 0.0035], ["U", "2a", 0, 0, 0], ["Te", "4i", 0.2121, 0, 0.2338], ["Te", "4i", 0.5026, 0, 0.7377]], "relaxed_in": "r²SCAN+rVV10", "starting_structure": "a calculated one from the Alexandria database"}, "values": {"filled_shells": {"Ag 4d": {"electrons_per_atom": 9.9, "centre_eV": -4.73, "lower_mark_eV": -5.4, "upper_mark_eV": -3.1}, "U 6d": {"electrons_per_atom": 2.5, "centre_eV": null, "lower_mark_eV": null, "upper_mark_eV": -1.6}, "U 5f": {"electrons_per_atom": 3.0, "centre_eV": -1.1, "lower_mark_eV": -2.3, "upper_mark_eV": -0.5}, "Te 5s": {"electrons_per_atom": 1.7, "centre_eV": -11.3, "lower_mark_eV": -11.7, "upper_mark_eV": -9.0}, "Te 5p": {"electrons_per_atom": 4.6, "centre_eV": -2.74, "lower_mark_eV": -4.9, "upper_mark_eV": -1.2}}, "states_at_the_fermi_level_per_eV_per_atom": 0.26, "mean_states_per_eV_per_atom_in_ranges_from_the_fermi_level": {"−1.5 to 0 eV": 0.49, "−0.3 to 0 eV": 0.092, "0 to 0.3 eV": 0.33, "0 to 1.5 eV": 0.63}, "shares_at_the_fermi_level_percent": {"U 5f": 72, "Te 5p": 21, "U 6d": 2, "Ag 4d": 1, "the rest": 3}, "states_at_the_fermi_level_per_eV_per_atom_of_its_element": {"Ag 4d": 0.016, "U 6d": 0.046, "U 5f": 1.69, "Te 5s": 0.002, "Te 5p": 0.12}}, "ground_state": {"method": "r²SCAN+rVV10", "program": "our DFT code", "energy_above_hull_meV_per_atom": 0, "magnetic_order": "antiferromagnetic"}, "notes_on_the_results": {"notes": ["Part of U 6d lies far down, among the s bands, which pull its lower mark down to −10.9 eV, and can pull its centre too, which comes out at −3.88 eV, so neither is given as a value.", "Within 1.5 eV of the Fermi level the density of states, per eV and atom and averaged over about 0.1 eV, is highest (1.87) at +1.40 eV. Within 1.5 eV of the Fermi level it is lowest (0.052) at −0.25 eV.", "The remaining notes are on the crystal's structure and ground state.", "The ground state's moments on uranium are the spins alone, without the orbital moments that spin–orbit coupling brings. The real moments on uranium, and their order, may be quite different, and in many such metals they vanish."]}, "run_times": {"this_property": ["Our DFT code, r²SCAN+rVV10 single point with density of states (18 atoms, 9×9×9 k-mesh, 16×16×16 k-mesh for the density of states, spin-polarised): 56 min on 16 vCPUs (Intel Xeon)."]}}